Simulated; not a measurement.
{"formula": "Ca4Pd2AgAu", "space_group": "R-3m", "property": "orbital make-up of the electronic states", "method": {"name": "r²SCAN, with Löwdin's projections of the states", "program": "our DFT code", "known_error": "In our tests on 61 crystals, our DFT code and VASP agreed within 0.05 eV on a centre and 1 point on a share nine times in ten, but another choice of orbitals often changes a share by 10 to 60% of itself, and typically moves a centre by 0.1 eV, or by 0.3 for an early metal's d and 0.7 for a metal's p."}, "notes": ["Our DFT code projects the states on free atoms' orbitals, made orthogonal by Löwdin's method, and our own script averages over energy, so counts and shares are approximate.", "A shell's centre is the mean energy of the middle 80% of its filled states, over all its element's atoms, and its marks are the means around their 10% and 90% points. Its count includes its share of the bonds, so a formally empty shell has one too.", "Energies are from the Fermi level, and states are counted down to −12 eV. A shell may have gaps between its marks, so its centre is a mean and needn't be a level. Weight in a distant band can pull a mark far out, and the centre too.", "Densities of states are of both spins, and are converged to about 5%, except beside narrow peaks and in dips. Those at the Fermi level are averaged over about 0.1 eV, so beside a steep edge they take in its tail.", "The empty d shell of Ca is projected on for the shares, and not for the counts.", "The d shell of Ca is wide enough to take in part of the neighbours' states, so its weight at the Fermi level can be too high.", "These states are calculated without spin–orbit coupling, which would split Au 5d."], "caution": "Some of these results are doubtful; see the notes after them.", "values": {"filled_shells": {"Pd 4d": {"electrons_per_atom": 9.7, "centre_eV": -2.76, "lower_mark_eV": -3.2, "upper_mark_eV": -2.3}, "Ag 4d": {"electrons_per_atom": 9.9, "centre_eV": -5.24, "lower_mark_eV": -5.3, "upper_mark_eV": -5.1}, "Au 5d": {"electrons_per_atom": 9.8, "centre_eV": -4.95, "lower_mark_eV": -5.1, "upper_mark_eV": -4.6}}, "states_at_the_fermi_level_per_eV_per_atom": 0.47, "mean_states_per_eV_per_atom_in_ranges_from_the_fermi_level": {"−1.5 to 0 eV": 0.31, "−0.3 to 0 eV": 0.33, "0 to 0.3 eV": 0.63, "0 to 1.5 eV": 0.59}, "shares_at_the_fermi_level_percent": {"Ca 3d": 53, "Pd 4d": 4, "Au 5d": 1, "Ag 4d": 1, "the rest": 41}, "states_at_the_fermi_level_per_eV_per_atom_of_its_element": {"Ca 3d": 0.49, "Pd 4d": 0.082, "Ag 4d": 0.021, "Au 5d": 0.029}}, "structure": {"cell": {"a": 5.064, "c": 24.746}, "sites": [["Ca", "6c", 0, 0, 0.1266], ["Ca", "6c", 0, 0, 0.3766], ["Pd", "6c", 0, 0, 0.2528], ["Ag", "3a", 0, 0, 0], ["Au", "3b", 0, 0, 0.5]], "relaxed_in": "r²SCAN", "starting_structure": "a calculated one from the Alexandria database"}, "ground_state": {"method": "r²SCAN", "program": "our DFT code", "energy_above_hull_meV_per_atom": 31, "magnetic_order": "none"}, "notes_on_the_results": {"notes": ["Within 1.5 eV of the Fermi level the density of states, per eV and atom and averaged over about 0.1 eV, is highest (0.65) at +0.30 eV. Within 1.5 eV of the Fermi level it is lowest (0.21) at −0.60 eV.", "The rest of the states lies in shells that aren't named, such as most elements' outer s, or in no orbital, as between the atoms. At the Fermi level it is so large that the named shells are a poor description. Most metals' empty p shells aren't projected on, so their neighbours' counts and shares take in part of that weight."]}, "run_times": {"this_property": ["Our DFT code, r²SCAN single point with density of states, 2 runs (8 atoms, 8×8×8 k-mesh, 15×15×15 k-mesh for the density of states): 25 to 29 s each on 16 vCPUs (AMD EPYC).", "Of these, the runs added for the analysis of the shells (methods run: r²SCAN) used 6.7 vCPU-minutes.", "Of these, the runs added for the analysis of the Fermi level (methods run: r²SCAN) used 7.7 vCPU-minutes.", "A calculation may also rest on runs that weren't added for it."]}}